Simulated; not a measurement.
{"formula": "Fr2NaI", "space_group": "P4/mmm", "property": "optical response and colour of a metal", "method": {"name": "r²SCAN+rVV10", "program": "dft", "known_error": "In our tests on 21 metals, its reflectance near 633 nm missed the measured one by 4 percentage points in the median, but by 19 to 28 in copper, TiN and AuAl₂, and in an earlier test by 38 in VN."}, "notes": ["The spectrum is that of independent particles, without local fields or spin–orbit coupling. The free electrons' damping isn't calculated, but taken as 0.1 eV. The transitions between bands are smeared by 0.1 eV, and their lifetimes, which would smooth peaks and dips, are left out.", "A reflectance is a flat surface's at normal incidence, and the colour is that of its mirror reflection in daylight. They and ε are means over polarisations. The film is free-standing and has that mean ε, and the sunlight is AM1.5G. The sphere is far smaller than the wavelength, and a value for a range is a mean over photon energy.", "The lowest plasmon is taken as the first energy at which ε₁ rises through zero with an ε₂ under 2, or under 5 if that zero is sharp. The strongest peak of energy loss can lie far higher.", "The remaining notes are on the crystal's structure and ground state.", "Nearly all the compounds of Fr from which the hull is built are copies of like elements' compounds, so a missing competing phase is likelier than usual."], "structure": {"cell": {"a": 4.726, "c": 10.664}, "sites": [["Fr", "2g", 0, 0, 0.2905], ["Na", "1c", 0.5, 0.5, 0], ["I", "1d", 0.5, 0.5, 0.5]], "relaxed_in": "r²SCAN+rVV10", "starting_structure": "a guess, made by putting other elements into another crystal's structure, with its cell estimated from like compounds, by learned potentials and a fit to DFT's volumes"}, "values": {"unscreened_plasma_energy_of_free_electrons_eV": 1.95, "least_unscreened_plasma_energy_over_polarisations_eV": 1.61, "polarisation_of_plasmon_and_onset": "across c", "lowest_plasmon_eV": 2.08, "interband_onset_eV": null, "width_of_clear_window_above_plasmon_eV": 2.88, "reflectance_percent": {"450 nm": 10, "550 nm": 31, "633 nm": 45, "650 nm": 48}, "permittivity_at_633_nm": {"ε1": -2.9, "ε2": 2.3}, "interband_ε2": {"0.5 eV": 28, "0.75 eV": 9.1, "1 eV": 3.1, "1.25 eV": 2.7, "1.5 eV": 5.6, "2 eV": 1.9, "3 eV": 0.39, "5 eV": 1.2}, "plasmonic_quality_−ε1/ε2_at_633_nm": 1.2, "colour_CIELAB": {"L*": 64, "a*": 0, "b*": 34, "C*": 34}, "sunlight_absorbed_by_an_opaque_piece_percent": 56, "daylight_through_a_10_nm_film_percent": 89, "width_of_hyperbolic_range_eV": 0.8, "absorption_of_a_small_sphere_in_water_um2_per_um3": {"400 to 700 nm": 20, "700 to 1350 nm": 30}, "mean_interband_ε2_from_800_to_2500_nm": 8.1}, "ground_state": {"method": "r²SCAN+rVV10", "program": "dft", "energy_above_hull_meV_per_atom": 59, "magnetic_order": "none"}, "notes_on_the_results": {"notes": ["The free electrons' plasma energy is 1.95 eV (2.1 across c and 1.6 along c). The plasmon is given for light polarised across c, where the crystal conducts best. That polarisation's ε₁ first rises through zero at 0.35 eV, but with an ε₂ of 17 that is too damped to count as a plasmon. The lowest zero that is sharp, or has little loss, is the plasmon at 2.08 eV. By axis, the lowest plasmons are: 2.08 eV (a zero at 0.35 eV is too damped) across c and 0.57 eV along c.", "Up to 8 eV, the mean ε₂ of the transitions between bands has 5 peaks, of which the lowest in energy and the most prominent are 29 at 0.6 eV, 8.5 at 1.6 eV, 2.4 at 6.6 eV and 2.3 at 7.6 eV. For light polarised across c, the ε₂ of the transitions between bands is already over 1 at 0.3 eV, the lowest energy that is looked at, so no onset is given. But it falls under 1 higher up. Counting only energies below 5 eV, it stays there longest from 1.70 eV, and that stretch ends at 4.96 eV. It stays under 1 from the plasmon up to 4.96 eV, which is a clear window of 2.88 eV.", "At 633 nm, by axis, ε is −0.39 + 0.70i across c and −7.8 + 5.6i along c. Depending on the polarisation, it reflects 33% across c and 70% along c, a contrast of 37 points.", "Between 0.5 and 5 eV, a small sphere of it in water absorbs with its most prominent peak at 2.27 eV, where its cross-section for each volume is 91 μm² per μm³ and ε is −3.4 + 0.92i for the polarisation that absorbs most. The sphere's plasmon needs ε₁ near −3.5 and a small ε₂.", "From 0.69 eV to 1.49 eV the crystal is hyperbolic: ε₁ is negative for one polarisation and positive for another, and in both larger in size than ε₂. The loss matters least at 1.20 eV, where ε is −5.6 + 2.3i across c and 10 + 3.9i along c. Its lower end is set by the negative ε₁, and just beyond it ε is −23 + 23i across c. Its upper end is set by the positive ε₁, and just beyond it ε is 15 + 15i along c. The next widest such range is from 2.32 to 2.70 eV."]}, "run_times": {"this_property": ["r²SCAN+rVV10 single point with independent-particle optics (4 atoms, 256 k-points, 61 empty bands, k·p interpolation between the k-points): 11 min on 4 vCPUs (Intel Xeon)."]}}